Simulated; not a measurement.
{"formula": "BaNiMo2O8", "space_group": "R-3", "property": "phonon spectrum", "method": {"name": "harmonic phonons by finite displacements in r²SCAN+U", "program": "The DFT code for the forces and phonopy 4.13 for the interpolation, with our own scripts for the force constants and sums", "known_error": "In our tests of r²SCAN on magnetic insulators, mostly with a U, the highest optical frequency at Γ, without any longitudinal shift, was typically 1% from the measured one and at worst 35% (17 crystals), and the entropy, which lacks the spins' part, up to 22% too low (4)."}, "notes": ["The force constants are from frozen waves at 4 distinct wavevectors, on a superlattice that is at least 10 Å across.", "The LO–TO splitting is from Born charges and ε∞ found by perturbation theory with PBEsol+U, on the crystal as relaxed in PBEsol+U, with a U of 4.38 eV on Mo and 6.2 eV on Ni, so the longitudinal modes and the highest frequency are less sure than the rest.", "The optical frequencies at Γ are without the shift of the longitudinal modes.", "The sums over the modes are given whether or not the crystal survives to each temperature, and leave out anharmonicity, thermal expansion and the spins' part.", "An instability between the calculated wavevectors could be missed, as could a weak one to a uniform strain.", "The Debye temperature is that of a Debye spectrum with the same mean frequency, and can lie far from the usual one, which rests on the sound waves.", "The dispersion's lines are in the reciprocal axes of the conventional cell, and run from Γ up to the wave that doubles the primitive cell. A point with * is interpolated, which is least sure for the lowest branches, and can make a real mode imaginary. At ζ = 0 the longitudinal modes have their shift for that direction.", "Wavevectors q are in the reciprocal axes of the conventional cell.", "The remaining notes are on the crystal's structure and ground state.", "In our tests on oxides of divalent Mn or Ni, the gap in r²SCAN with a U was mostly too narrow, by up to 1.8 eV.", "r²SCAN+U can choose the wrong magnetic order, or give one to a crystal that really has none."], "caution": "The crystal's structure or ground state is in some doubt; see the notes after the results.", "structure": {"cell": {"a": 5.174, "c": 22.037}, "sites": [["Ba", "3a", 0, 0, 0], ["Ni", "3b", 0, 0, 0.5], ["Mo", "6c", 0, 0, 0.2391], ["O", "6c", 0, 0, 0.3192], ["O", "18f", 0.0048, 0.3437, 0.1132]], "relaxed_in": "r²SCAN+U (U = 2.4 eV on Ni and 2.7 eV on Mo)", "starting_structure": "a calculated one from the Alexandria database"}, "values": {"has_imaginary_modes": false, "highest_frequency_cm-1": 913, "optical_frequencies_at_gamma_cm-1": [76, 76, 80, 115, 115, 129, 138, 138, 181, 181, 192, 225, 225, 272, 314, 318, 318, 354, 354, 366, 368, 373, 373, 391, 391, 810, 810, 813, 813, 821, 877, 907, 907], "highest_longitudinal_frequency_at_gamma_cm-1": 909, "frequencies_at_zone_boundary_cm-1": {"q = (0, 1/2, 1)": [39, 56, 63, 87, 91, 108, 112, 122, 127, 158, 165, 170, 183, 186, 203, 228, 229, 281, 293, 309, 334, 347, 361, 365, 373, 391, 400, 426, 819, 822, 825, 835, 855, 904, 909, 911], "q = (1/2, 0, 1/2)": [50, 60, 68, 80, 90, 110, 118, 118, 136, 156, 164, 167, 175, 183, 200, 223, 241, 283, 289, 319, 328, 346, 359, 362, 375, 383, 410, 419, 818, 827, 837, 837, 852, 902, 906, 910], "q = (0, 0, 3/2)": [52, 52, 58, 58, 67, 70, 98, 98, 142, 155, 155, 170, 170, 195, 225, 225, 270, 314, 338, 338, 342, 342, 362, 362, 371, 397, 397, 401, 809, 809, 813, 813, 878, 894, 907, 911]}, "dispersion_cm-1": {"(ζ, 0, 0)": {"ζ = 0": [0, 0, 0, 76, 80, 99, 115, 115, 129, 138, 141, 181, 181, 192, 225, 239, 272, 314, 318, 325, 354, 354, 366, 368, 373, 373, 391, 407, 810, 810, 813, 821, 877, 902, 907, 907], "ζ = 3/4*": [38, 40, 63, 84, 88, 98, 101, 117, 122, 147, 162, 165, 183, 210, 211, 222, 243, 289, 317, 328, 335, 352, 359, 363, 369, 387, 404, 414, 812, 819, 823, 833, 859, 902, 906, 912], "ζ = 3/2": [39, 56, 63, 87, 91, 108, 112, 122, 127, 158, 165, 170, 183, 186, 203, 228, 229, 281, 293, 309, 334, 347, 361, 365, 373, 391, 400, 426, 819, 822, 825, 835, 855, 904, 909, 911]}, "(ζ, ζ, 0)": {"ζ = 0": [0, 0, 0, 76, 80, 99, 115, 115, 129, 138, 141, 181, 181, 192, 225, 239, 272, 314, 318, 325, 354, 354, 366, 368, 373, 373, 391, 407, 810, 810, 813, 821, 877, 902, 907, 907], "ζ = 1/3*": [45, 63, 65, 85, 97, 105, 110, 119, 125, 156, 164, 167, 172, 181, 191, 237, 254, 256, 304, 314, 329, 351, 356, 359, 380, 388, 406, 413, 820, 827, 836, 843, 847, 900, 909, 909], "ζ = 1/2": [39, 56, 63, 87, 91, 108, 112, 122, 127, 158, 165, 170, 183, 186, 203, 228, 229, 281, 293, 309, 334, 347, 361, 365, 373, 391, 400, 426, 819, 822, 825, 835, 855, 904, 909, 911]}, "(0, 0, ζ)": {"ζ = 0": [0, 0, 0, 76, 76, 108, 115, 115, 129, 138, 138, 181, 181, 195, 225, 225, 275, 314, 318, 318, 354, 354, 368, 373, 373, 391, 391, 402, 810, 810, 813, 813, 877, 889, 907, 909], "ζ = 3/4*": [29, 29, 35, 72, 72, 95, 105, 105, 136, 147, 147, 177, 177, 195, 225, 225, 272, 314, 325, 325, 351, 351, 367, 367, 369, 395, 395, 402, 809, 809, 813, 813, 877, 891, 907, 910], "ζ = 3/2": [52, 52, 58, 58, 67, 70, 98, 98, 142, 155, 155, 170, 170, 195, 225, 225, 270, 314, 338, 338, 342, 342, 362, 362, 371, 397, 397, 401, 809, 809, 813, 813, 878, 894, 907, 911]}}, "density_of_states": {"bin_width_cm-1": 50, "percent_of_modes": [3, 12, 12, 13, 8, 4, 9, 14, 5, 0, 0, 0, 0, 0, 0, 0, 12, 2, 8]}, "mean_frequency_cm-1": 363, "mean_frequency_by_element_cm-1": {"Ba": 72, "Ni": 212, "Mo": 290, "O": 437}, "debye_temperature_of_the_mean_frequency_K": 697, "widest_gap_cm-1": 381, "branch_groups": [{"branches": 28, "range_cm-1": [0, 426], "kinetic_energy_percent": {"O": 61, "Mo": 17, "Ba": 11, "Ni": 11}}, {"branches": 5, "range_cm-1": [807, 878], "kinetic_energy_percent": {"O": 80, "Mo": 20}}, {"branches": 3, "range_cm-1": [889, 913], "kinetic_energy_percent": {"O": 93}}], "zero_point_energy_meV_per_atom": 67.6, "vibrational_free_energy_meV_per_atom": {"50 K": 67, "100 K": 65, "200 K": 52, "298 K": 32, "600 K": -66, "1000 K": -250}, "vibrational_entropy_J_per_K_mol_atoms": {"50 K": 2.6, "100 K": 7.5, "200 K": 16.4, "298 K": 23.3, "600 K": 38.0, "1000 K": 50.0}, "isochoric_heat_capacity_J_per_K_mol_atoms": {"50 K": 4.6, "100 K": 9.8, "200 K": 15.8, "298 K": 18.9, "600 K": 22.8, "1000 K": 24.1}, "isochoric_specific_heat_at_298_K_J_per_g_K": 0.439, "mean_on_site_force_constant_N_per_m": {"Ba": 54, "Ni": 182, "Mo": 946, "O": 256}, "rms_displacement_along_one_axis_at_298_K_Å": {"Ba": 0.124, "Ni": 0.088, "Mo": 0.087, "O": 0.114}, "rms_displacement_along_one_axis_at_0_K_Å": {"Ba": 0.044, "Ni": 0.042, "Mo": 0.036, "O": 0.063}, "rms_displacement_by_axis_at_298_K_Å": {"Ba": {"c": 0.134, "perpendicular to c": 0.118}, "Ni": {"c": 0.101, "perpendicular to c": 0.081}, "Mo": {"c": 0.092, "perpendicular to c": 0.084}, "O": {"c": 0.121, "perpendicular to c": 0.11}}}, "ground_state": {"method": "r²SCAN+U", "program": "dft", "energy_above_hull_meV_per_atom": 74, "magnetic_order": "ferromagnetic", "kind_of_order_is_decided_in_this_method": false}, "notes_on_the_results": {"notes": ["The zone's boundary is listed only where a wave doubles the cell. The softest mode there has 54% of its kinetic energy on Ba, 21% on O and 17% on Mo.", "The forces are those of its calculated ferromagnetic order at 0 K.", "The remaining notes are on the crystal's structure and ground state.", "The magnetic order is undecided, since the lowest states are too close to rank with confidence."]}, "run_times": {"this_property": ["r²SCAN+U single point (12 atoms, 128 k-points, spin-polarised): 23 s on 4 vCPUs (Intel Xeon).", "r²SCAN+U single point, 59 runs (spin-polarised): from 10 s (12 atoms, 128 k-points) to 74 s (24 atoms, 64 k-points) on 16 vCPUs, summing to 29 min.", "PBEsol+U single point, 2 runs (12 atoms, spin-polarised): 6 s (49 k-points) and 14 s (245 k-points) on 4 vCPUs (Intel Xeon).", "PBEsol+U relaxation (12 atoms, 49 k-points, spin-polarised, 7 steps): 11 s on 4 vCPUs (Intel Xeon).", "PBEsol+U single point with band energies (12 atoms, 245 k-points, bands at 70 k-points, spin-polarised): 16 s on 16 vCPUs (AMD EPYC).", "PBEsol+U single point with band energies (12 atoms, 245 k-points, bands at 30 k-points, spin-polarised): 22 s on 4 vCPUs (Intel Xeon).", "PBEsol+U DFPT permittivity and Born charges with their ground state (12 atoms, 81 k-points, further k-points of its own for the field's response, spin-polarised): 24 s on 16 vCPUs (AMD EPYC).", "phonopy, phonon spectrum and thermal properties from given force constants (12 atoms): 16 s on 4 vCPUs (Intel Xeon).", "phonopy, phonon density of states from given force constants (12 atoms): 9 s on 4 vCPUs (Intel Xeon).", "phonopy, phonon dispersion from given force constants (12 atoms): 2 s on 4 vCPUs (Intel Xeon).", "Together these used 8.0 vCPU-hours."]}}